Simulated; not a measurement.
{"subject": "Diffusion of one Si adatom on Pd(100)", "series": ["Adatoms on Pd(100), in which the adatom changes", "Si adatoms on metals' fcc (100) faces, in which the substrate's metal changes"], "substrate": "The cell has Pd₈₀ and one adatom, in 10.96 × 10.96 Å at 90°, and is 23.2 Å high. It was cut from the fcc crystal (a = 3.875 Å in PBEsol), with close-packed rows along x, and its lowest 32 atoms are held. The clean slab was relaxed in each semilocal method, also from one random shake, which found nothing lower by over 0.02 eV. No other reconstruction was tried, whatever the real face does.", "method": {"PBEsol": "Plane-wave PAW in the DFT code, with a cutoff of 420 eV (the middle of a smooth one), 3 × 3 k-points centred on Γ, Gaussian smearing of 0.15 eV extrapolated to zero, and a dipole correction. Sites and saddles were run without spin, unless a test of each found a lower magnetic state. Each site and saddle is converged to 0.03 eV/Å on DFT's own forces, and each saddle's DFT curvature along its path is negative or nearly zero, unless a doubt says otherwise. Forces had an SCF tolerance of 1e-6 eV an atom, which is looser than the default. Each energy had the default, and the program's search for lower electronic states. In a magnetic slab that search keeps the order of the slab's moments.", "r²SCAN+rVV10": "Converged in the same way at its own lattice constant (+0.4%), with a cutoff of 450 eV. Its points began at PBEsol's, and it had no search of its own for other sites or paths.", "RPBE": "Converged in the same way at its own lattice constant (+2.7%), with a cutoff of 420 eV. Its points began at PBEsol's, and it had no search of its own for other sites or paths.", "search": "The learned potential PET-MAD-S v1.6.0 and then PET-OMAD-S v1.0.0, corrected to this case's 12 PBEsol points, proposed the structures. From 5 unlike places it found 1 site and traced 1 path between sites, and 2 exchanges with one surface atom, of which DFT followed the lowest if it came within about 0.6 eV of the hops. Every energy here is DFT's, but which sites a saddle joins, and the stability of each point in other directions, rest on that corrected potential.", "left_out": "The energies have no zero-point or thermal part, and no spin–orbit coupling. The cell is neutral, and the surface has no defects but those named."}, "known_errors": ["Against 87 measured barriers on flat faces, mostly of metals, r²SCAN+rVV10's median error is 26% (0.08 eV), more often too high than too low, which misses our mark of 20%. Between cases that share an adatom or a substrate and differ by over 0.1 eV, it has the right order in 169 of 186 pairs, with a mean error of 47% of the mean difference. The measurements have errors too, and those of different laboratories sometimes differ severalfold. On the 67 that all three have, the median errors are 25% in r²SCAN+rVV10, 26% in PBEsol and 19% in RPBE.", "Against 26 measured adsorption energies of metal atoms, nearly all on metals, r²SCAN+rVV10's median error is 26% (0.53 eV; always guessing the measured median gives 15%), and it binds too strongly in 21. That misses our mark of 10%.", "A harder search from other starts, begun on another potential, was made for 24 random cases of this sort. It changed none of 31 barriers by over 0.03 eV, and 2 more had a value in only one of the searches. Rearranged structures are only met by chance, and it met one over 0.1 eV below the usual search's lowest in 1 of those cases. In one its lowest site was 1.6 eV (20%) higher.", "In 15 random cases on flat metals, two more layers with a finer k-mesh and more vacuum changed barriers by a mean of 0.01 eV (2% of their mean size) and at most 0.03 eV, and adsorption energies by a mean of 0.04 eV (1% or less of their mean size) and at most 0.14 eV. In 1 case the larger cell gave no barrier. In one more the two cells' lowest sites were unlike structures, 2.8 eV apart.", "In 11 random cases on flat metals, a wider cell changed barriers by a mean of 0.01 eV (3% of their mean size) and at most 0.07 eV, and adsorption energies by a mean of 0.04 eV (1% of their mean size) and at most 0.11 eV. In one more the two cells' lowest sites were unlike structures, 1.1 eV apart."], "meanings": "An adsorption energy is from the clean slab and the free atom, and is negative where the atom binds. A barrier for hopping is the highest saddle on the lowest route that was found from the adatom's lowest site to a copy of it, less that site's energy. A structure counts as rearranged, and not as a site, if an atom of the slab has left its place, or if the adatom lies over 2 Å below where it would touch the slab from above (by covalent radii). In an exchange the adatom takes a surface atom's place, and that atom becomes the adatom. Its barrier also counts from the lowest site.", "doubts": ["Some of these results are doubtful; see the notes after them."], "energies_eV": {"barrier for exchange with a surface atom": {"PBEsol": 0.583}, "adsorption energy": {"PBEsol": -7.507}}, "agreement_between_methods": ["The barrier for hopping spans 0.068 eV among these 3 methods, or 4% of their mean size.", "The adsorption energy spans 1.037 eV among these 3 methods, or 15% of their mean size.", "Of the easiest hop and exchange, exchange is lower in PBEsol, r²SCAN+rVV10 and RPBE.", "They agree on the sign of each energy that more than one of them gives."], "rates_per_second": {"about": "At 25, 100, 250 and 400 °C, for crossing one copy of that saddle from the site that its barrier counts from, by transition-state theory with no tunnelling or recrossing. Every method takes PBEsol's prefactors, which treat the adatom alone, on a held slab, as a quantum harmonic oscillator. The prefactors haven't been checked against measurements, and an error of 0.1 eV in a barrier changes a rate 49-fold at 25 °C and 5.6-fold at 400 °C.", "hopping, in the easiest direction": {"prefactor": "1.0e13, 9.6e12, 9.2e12, 9.1e12 (from vibrations of 6.3, 11.5 and 11.5 THz at the site, and 9.1 and 10.4 THz across the saddle)", "PBEsol": "4.0e-17, 3.1e-11, 1.6e-4, 8.7e-1", "fastest_over_slowest": "14, 8.3, 4.5, 3.2"}, "exchange with a surface atom": {"prefactor": "1.0e13, 9.6e12, 9.2e12, 9.1e12 (assumed to be that for hopping in the easiest direction, so these rates may be tenfold off or more)", "PBEsol": "1.4e3, 1.3e5, 2.2e7, 3.9e8", "fastest_over_slowest": "8.4e2, 2.2e2, 46, 20"}}, "routes_in_PBEsol": {"barrier for exchange with a surface atom": "On the corrected potential the Pd atom that is pushed out ends 3.2 Å from where the adatom was."}, "sites_and_saddles_in_PBEsol": {"lowest site": {"place": "a fourfold hollow", "nearest_neighbours_A": "4 Pd at 2.24, 1 Pd at 2.60", "height_over_the_clean_slab's_outermost_atom_A": 0.84, "most_displaced_atom_of_the_slab": "Pd, by 0.23 Å", "adatom's_Bader_charge_e": 1.28, "adatom's_Hirshfeld_moment_muB": 0.0, "change_in_the_work_function_eV": 0.0, "atoms_around_the_adatom_A": "Si 0.00 0.00 0.00; Pd 1.50 -1.50 -0.71; Pd 1.50 1.50 -0.71; Pd -1.50 -1.50 -0.71; Pd -1.50 1.50 -0.71; Pd 0.00 0.00 -2.60; Pd 2.74 0.00 -2.71; Pd 0.00 2.74 -2.71; Pd 0.00 -2.74 -2.71; Pd -2.74 0.00 -2.71"}, "saddle of the hop": {"place": "a bridge", "nearest_neighbours_A": "2 Pd at 2.19", "height_over_the_clean_slab's_outermost_atom_A": 1.64, "most_displaced_atom_of_the_slab": "Pd, by 0.13 Å", "adatom's_Bader_charge_e": 0.99, "adatom's_Hirshfeld_moment_muB": 0.0, "change_in_the_work_function_eV": -0.13, "adatom's_rough_share_of_the_motion_along_the_path": 0.93, "atoms_around_the_adatom_A": "Si 0.00 0.00 0.00; Pd 1.49 0.00 -1.61; Pd -1.49 0.00 -1.61; Pd -1.37 2.74 -1.61; Pd 1.37 -2.74 -1.61; Pd 1.37 2.74 -1.61; Pd -1.37 -2.74 -1.61; Pd 0.00 1.37 -3.53; Pd 0.00 -1.37 -3.53"}, "saddle of the exchange": {"energy_over_the_lowest_site_eV": 0.583, "nearest_neighbours_A": "1 Pd at 2.21, 2 Pd at 2.27, 1 Pd at 2.28", "height_over_the_clean_slab's_outermost_atom_A": 0.12, "most_displaced_atom_of_the_slab": "Pd, by 1.45 Å, with its neighbours 1 Si at 2.21, 1 Pd at 2.54, 1 Pd at 2.55 Å", "adatom's_Bader_charge_e": 1.44, "adatom's_Hirshfeld_moment_muB": 0.0, "change_in_the_work_function_eV": -0.06, "adatom's_rough_share_of_the_motion_along_the_path": 0.64, "atoms_around_the_adatom_A": "Si 0.00 0.00 0.00; Pd -1.42 -1.41 0.93; Pd 2.11 -0.84 -0.01; Pd -0.85 2.11 -0.01; Pd 0.65 0.66 -2.08; Pd 1.95 1.95 -0.08; Pd 0.64 -2.06 -1.93; Pd -2.07 0.65 -1.93; Pd -2.04 -2.04 -1.91; Pd -0.63 -3.60 -0.10; Pd -3.61 -0.63 -0.10; Pd 3.38 0.64 -2.03; Pd 0.64 3.38 -2.03; Pd -0.73 -0.72 -3.94; Pd 2.08 -3.55 -0.09; Pd -3.55 2.08 -0.09"}, "end of the exchange": {"nearest_neighbours_A": "1 Pd at 2.23, 1 Pd at 2.34, 2 Pd at 2.44, 2 Pd at 2.49, 1 Pd at 2.52", "height_over_the_clean_slab's_outermost_atom_A": -0.4, "most_displaced_atom_of_the_slab": "Pd, by 1.79 Å, with its neighbours 1 Si at 2.23, 2 Pd at 2.58, 1 Pd at 2.90 Å", "place": "in the place of the atom that it pushed out", "adatom's_Bader_charge_e": 1.25, "adatom's_Hirshfeld_moment_muB": 0.0, "change_in_the_work_function_eV": -0.17, "atoms_around_the_adatom_A": "Si 0.00 0.00 0.00; Pd -1.02 -1.02 1.70; Pd 1.24 1.24 -1.55; Pd 1.20 -1.54 -1.45; Pd -1.54 1.20 -1.46; Pd -0.14 2.44 0.47; Pd 2.44 -0.14 0.47; Pd -1.50 -1.50 -1.36; Pd -0.08 -3.07 0.44; Pd -3.07 -0.08 0.44; Pd -0.17 -0.17 -3.43; Pd 2.62 2.62 0.42; Pd 2.63 -2.93 0.43; Pd -2.93 2.63 0.43; Pd -2.88 -2.88 0.49"}}, "clean_surface": {"work_function_eV": {"PBEsol": 5.24}, "top_layer's_d_band_centre_from_the_Fermi_level_eV": {"PBEsol": {"Pd": -1.73}}, "largest_Hirshfeld_moment_of_an_atom_muB": {"PBEsol": 0.0}}, "free_atom": {"moment_muB": {"PBEsol": 2.0}}, "notes_on_the_results": {"doubts": ["For the lowest site, saddle of the hop and saddle of the exchange, the program warned in RPBE that it couldn't confirm the electronic state as the lowest.", "The clean slab is magnetic in r²SCAN+rVV10 (up to 0.47 μB on an atom) and RPBE (up to 0.32 μB on an atom), but not in PBEsol. That magnetism may be an error of the functional, which its values then carry."]}, "run_times": ["r²SCAN+rVV10 relaxation of a bulk metal in the DFT code (1 atoms): 9 s on 8 vCPUs (AMD EPYC).", "r²SCAN+rVV10 relaxation of a clean slab (80 atoms): 1,175 s on 16 vCPUs (AMD EPYC).", "PBEsol relaxation of a bulk metal in the DFT code (1 atoms): 7 s on 8 vCPUs (AMD EPYC).", "PBEsol relaxation of a clean slab, 2 runs (80 atoms): 53 to 284 s each on 16 vCPUs (AMD EPYC).", "search for sites and paths on the learned potential PET-MAD-S v1.6.0 (81 atoms): 194 s on 8 vCPUs (AMD EPYC).", "PBEsol single points that steer the search in the DFT code, 2 runs (81 atoms): 10 to 20 s each on one H100.", "search for sites and paths on the learned potential PET-OMAD-S v1.0.0, corrected to the DFT points so far, 3 runs (81 atoms): 161 to 232 s each on 8 vCPUs (AMD EPYC, Intel Xeon).", "PBEsol points that settle a minimum, and its search for lower states, in the DFT code, 2 runs (81 atoms): 28 to 31 s each on one H100.", "PBEsol points that settle a saddle, and its search for lower states, in the DFT code, 2 runs (81 atoms): 33 to 45 s each on one H100.", "PBEsol single point of a clean slab, with the search for lower states, in the DFT code (80 atoms): 264 s on 16 vCPUs (AMD EPYC).", "PBEsol states of a free atom in the DFT code (1 atoms): 39 s on 8 vCPUs (AMD EPYC).", "PBEsol single points for the adatom's vibrations in the DFT code, 2 runs (81 atoms): 20 to 23 s each on one H100.", "r²SCAN+rVV10 single point of a clean slab, with the search for lower states, in the DFT code (80 atoms): 378 s on 16 vCPUs (AMD EPYC).", "r²SCAN+rVV10 states of a free atom in the DFT code (1 atoms): 172 s on 8 vCPUs (AMD EPYC).", "r²SCAN+rVV10 points that settle a minimum, and its search for lower states, in the DFT code (81 atoms): 35 s on one H100.", "r²SCAN+rVV10 points that settle a saddle, and its search for lower states, in the DFT code, 2 runs (81 atoms): 60 to 92 s each on one H100.", "RPBE relaxation of a bulk metal in the DFT code (1 atoms): 12 s on 8 vCPUs (AMD EPYC).", "RPBE relaxation of a clean slab, 2 runs (80 atoms): 61 to 484 s each on 16 vCPUs (AMD EPYC).", "RPBE single point of a clean slab, with the search for lower states, in the DFT code (80 atoms): 442 s on 16 vCPUs (AMD EPYC).", "RPBE states of a free atom in the DFT code (1 atoms): 31 s on 8 vCPUs (AMD EPYC).", "RPBE points that settle a minimum, and its search for lower states, in the DFT code (81 atoms): 48 s on one H100.", "RPBE points that settle a saddle, and its search for lower states, in the DFT code, 2 runs (81 atoms): 49 to 55 s each on one H100."]}